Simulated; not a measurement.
{"formula": "Ta5Ir4Au", "space_group": "P4/mmm", "property": "Bader charges", "method": {"name": "r²SCAN, with Bader's analysis of the density", "program": "our DFT code", "known_error": "In our tests on over 100 crystals, our DFT code's and VASP's mean charges of an element differed by 0.01 e in the median, and by about 0.3 e at most, in perchlorates, where our DFT code's match a calculation with all the electrons."}, "notes": ["Sites are numbered by element in the order of the structure's list, and are given only where an element's atoms differ by 0.05 e or more.", "A Bader charge is not an oxidation state: in a salt it's usually smaller, and in an alloy it also counts how the atoms share the space.", "Our own script averages the atoms' charges, and gives any maximum of the density on a bond between two like atoms of a non-metal or metalloid to those atoms.", "Electrons between the atoms, as in an electride, count as an atom's unless the density has a maximum there.", "The values leave out spin–orbit coupling."], "structure": {"cell": {"a": 2.863, "c": 19.676}, "sites": [["Ta", "1a", 0, 0, 0], ["Ta", "2g", 0, 0, 0.196], ["Ta", "2g", 0, 0, 0.391], ["Ir", "2h", 0.5, 0.5, 0.0974], ["Ir", "2h", 0.5, 0.5, 0.2945], ["Au", "1d", 0.5, 0.5, 0.5]], "relaxed_in": "r²SCAN", "starting_structure": "a calculated one from the Alexandria database"}, "values": {"mean_charges_e": {"Ta": 1.24, "Ir": -1.3, "Au": -1.02}, "charges_of_unlike_sites_e": {"Ta1": 1.3, "Ta2": 1.29, "Ta3": 1.16}, "mean_basin_volumes_Å3": {"Ta": 13.2, "Ir": 18.8, "Au": 20.1}}, "ground_state": {"method": "r²SCAN", "program": "our DFT code", "energy_above_hull_meV_per_atom": 34, "magnetic_order": "none"}, "run_times": {"this_property": ["Our DFT code, r²SCAN single point with Bader charges (10 atoms, 576 k-points): 26 s on 4 vCPUs (AMD EPYC)."]}}